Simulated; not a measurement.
{"formula": "CuS2O5", "space_group": "C2/c", "property": "Bader charges", "method": {"name": "r²SCAN+rVV10, with Bader's analysis of the density", "program": "our DFT code", "known_error": "In our tests on over 100 crystals, our DFT code's and VASP's mean charges of an element differed by 0.01 e in the median, and by about 0.3 e at most, in perchlorates, where our DFT code's match a calculation with all the electrons."}, "notes": ["Sites are numbered by element in the order of the structure's list, and are given only where an element's atoms differ by 0.05 e or more.", "A Bader charge is not an oxidation state: in a salt it's usually smaller, and in an alloy it also counts how the atoms share the space.", "Our own script averages the atoms' charges, and gives any maximum of the density on a bond between two like atoms of a non-metal or metalloid to those atoms.", "The remaining notes are on the crystal's structure and ground state.", "r²SCAN binds monovalent Cu in oxides too weakly against divalent Cu and the metal, by about 0.1 eV for each Cu atom in our test against measurement. So it makes Cu₂O unstable against CuO and Cu, though the real one is stable.", "Without a U, the gap in r²SCAN+rVV10 of a compound with moments on an open d shell can be several times too narrow.", "r²SCAN+rVV10 can choose the wrong magnetic order, or give one to a crystal that really has none."], "values": {"mean_charges_e": {"Cu": 1.24, "S": 2.57, "O": -1.28}, "charges_of_unlike_sites_e": {"O1": -1.1, "O2": -1.32, "O3": -1.32}, "mean_basin_volumes_Å3": {"Cu": 10.6, "S": 12.6, "O": 14.4}}, "structure": {"cell": {"a": 12.43, "b": 4.637, "c": 8.043, "beta": 111.8}, "sites": [["Cu", "4a", 0, 0, 0], ["S", "8f", 0.1296, 0.4165, 0.3261], ["O", "4e", 0, 0.5991, 0.25], ["O", "8f", 0.1211, 0.2383, 0.4763], ["O", "8f", 0.1217, 0.2245, 0.1729]], "relaxed_in": "r²SCAN+rVV10", "starting_structure": "a calculated one from the Open Quantum Materials Database"}, "ground_state": {"method": "r²SCAN+rVV10", "program": "our DFT code", "energy_above_hull_meV_per_atom": 101, "magnetic_order": "antiferromagnetic"}, "run_times": {"this_property": ["Our DFT code, r²SCAN+rVV10 single point with Bader charges (32 atoms, 96 k-points, spin-polarised): 49 s on 16 vCPUs (AMD EPYC)."]}}